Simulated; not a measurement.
{"formula": "La2Mg4CoRh", "space_group": "Amm2", "property": "magnetic ground state among collinear orders", "method": {"name": "r²SCAN", "program": "dft", "known_error": "On metals of V to Ni other than oxides and halides in our tests, it told rightly whether a magnet has a net moment or is an antiferromagnet in 82 of 96, made strong magnets' net moments 14% too large on average, and gave moments to 13 of 22 that have no magnetic order. Its competing phases and elements may have used any of our builds. Put on one zero, their energies agreed within 0.13 meV per atom in nine of ten, but about one magnetic run in fifty ended in another state."}, "notes": ["The moments are spins alone, and a site's is that within a sphere whose radius is about 0.4 of its atom's shortest bond.", "A label such as La1 counts that element's sites, in the structure's order.", "Moments that are too large can reverse the polarisation's sign, as they do in iron.", "r²SCAN puts the magnetic metals Cr, Fe and Co too low in energy beside many of their compounds, so one that has been made can seem unstable, most of all where that element is among its competing phases.", "In our tests r²SCAN made most magnetic metals' net moments too large, a few by over half. A weak moment can be several times too large, and even a large one may not be real."], "caution": "Some of these results are doubtful; see the notes after them.", "values": {"magnetic_order": "ferromagnetic", "kind_of_order_is_decided_in_this_method": false, "net_moment_μB_per_formula_unit": 1.43, "magnetisation_T": 0.09, "site_moments_μB": {"La1": -0.08, "Co": 1.63}, "spin_polarisation_at_fermi_level_percent": -15, "list_of_orders": [{"order": "spins opposed in none of the Co–Co pairs at 4.14 Å, none at 5.58 Å and all at 8.63 Å", "energy_meV_per_magnetic_atom": -1.0}, {"order": "spins opposed in none of the Co–Co pairs at 4.14 Å, none at 5.58 Å and half at 8.63 Å", "energy_meV_per_magnetic_atom": -0.3}, {"order": "parallel spins", "energy_meV_per_magnetic_atom": 0}, {"order": "spins opposed in none of the Co–Co pairs at 4.14 Å, half at 5.58 Å and none at 8.63 Å", "energy_meV_per_magnetic_atom": 27}, {"order": "spins opposed in all of the Co–Co pairs at 4.14 Å, half at 5.58 Å and all at 8.63 Å", "energy_meV_per_magnetic_atom": 70}]}, "structure": {"cell": {"a": 8.625, "b": 4.142, "c": 10.355}, "sites": [["La", "2a", 0, 0, 0], ["La", "2b", 0.5, 0, 0.1246], ["Mg", "4c", 0.1969, 0, 0.7171], ["Mg", "4c", 0.3071, 0, 0.4049], ["Co", "2a", 0, 0, 0.2857], ["Rh", "2b", 0.5, 0, 0.8333]], "relaxed_in": "r²SCAN", "starting_structure": "a calculated one from the Open Quantum Materials Database"}, "ground_state": {"method": "r²SCAN", "program": "dft", "energy_above_hull_meV_per_atom": 64}, "notes_on_the_results": {"notes": ["By their coarse meshes of k-points, the list's energies can be several meV off.", "The polarisation is averaged over about 0.1 eV, and is negative since it favours the minority spin.", "The magnetic order is undecided, since the lowest states are too close to rank with confidence. One of them has opposed spins and no net moment, and the values are for another.", "No state is clearly lower than this one, of those found from nine collinear starts. The list's distances and energies, per Co, are from rougher runs with fewer k-points, on the structure relaxed from parallel spins. With the full k-points, and relaxed only where that promised a gain, the best other state lies 0.2 meV per Co lower. That is so slight that parallel spins are shown by convention. The list leaves out further states, from +34 up."]}}